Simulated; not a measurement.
{"formula": "Cd5PoS4", "space_group": "I-4m2", "property": "relaxed structure and formation energy", "method": {"name": "r²SCAN+rVV10", "program": "our DFT code", "known_error": "On compounds with a large volume per atom in our tests, it missed measured formation enthalpies by 0.06 eV per atom and volumes by 1.7% on average."}, "notes": ["A learned potential took the relaxation's first steps, and DFT finished it. No distortion of lower symmetry was looked for, except any that an order of spins or orbitals brings, so the crystal may be unstable against one.", "The hull is built from a list of measured and predicted phases of these elements, in the same method. Most of those were relaxed by a learned potential and then loosely by DFT, which in a few left the potential's cell as it was.", "Without spin–orbit coupling, which lowers free atoms of Tl, Pb, Bi and Po, the cohesive energy is too high.", "The density takes Po's mass number as 209.", "A label such as Cd1 counts that element's sites, in the structure's order.", "Nearly all the compounds of Po from which the hull is built are copies of like elements' compounds, so a missing competing phase is likelier than usual.", "Polonium has no stable isotope, so this crystal is radioactive.", "Without spin–orbit coupling, the gap in r²SCAN+rVV10 of a compound of Pb, Bi or Po can be far wider than the real one, as it is in PbTe and Bi₂Te₃.", "With spin–orbit coupling a gap in r²SCAN+rVV10 is usually too narrow, so it needn't be nearer the real one than the gap without."], "caution": "Some of these results are doubtful; see the notes after them.", "values": {"formation_energy_eV_per_atom": -0.655, "energy_above_hull_meV_per_atom": 35, "cohesive_energy_eV_per_atom": 2.79, "band_gap_eV": 0.16, "gap_is_direct": false, "least_direct_gap_eV": 0.34, "density_g_per_cm3": 5.48, "volume_Å3_per_atom": 27.23, "magnetic_order": "none", "formation_energy_with_spin_orbit_eV_per_atom": -0.637, "band_gap_with_spin_orbit_eV": 0.0, "states_at_fermi_level_with_spin_orbit_per_eV_per_atom": 0.002, "dimensions_of_bonding": 3, "is_polar": false, "nearest_neighbours_Å": {"Cd–S": 2.55, "Cd–Po": 2.85}, "neighbours": {"Cd1": "4 S at 2.55 Å [CdS₄ tetrahedron, angles 107 to 114°]", "Cd2": "2 S at 2.56 Å (114° apart) and 2 Po at 2.85 Å", "Cd3": "4 S at 2.55 Å [CdS₄ tetrahedron, angles 107 to 114°]", "Po": "4 Cd at 2.85 Å [tetrahedron, angles 97 to 116°]", "S1": "4 Cd at 2.55 Å", "S2": "4 Cd (2 at 2.55 and 2 at 2.56 Å)"}, "lowest_mixture_of_other_formulas": [{"formula": "CdS", "space_group": "P6_3mc", "share_of_atoms": 0.8, "formation_energy_eV_per_atom": -0.786, "structure_is_from": "the Materials Project"}, {"formula": "CdPo", "space_group": "F-43m", "share_of_atoms": 0.2, "formation_energy_eV_per_atom": -0.304}], "energy_above_that_mixture_meV_per_atom": 35}, "structure": {"cell": {"a": 4.279, "c": 29.746}, "sites": [["Cd", "2a", 0, 0, 0], ["Cd", "4e", 0, 0, 0.1867], ["Cd", "4e", 0, 0, 0.4072], ["Po", "2c", 0, 0.5, 0.25], ["S", "4f", 0, 0.5, 0.0464], ["S", "4f", 0, 0.5, 0.6395]], "relaxed_in": "r²SCAN+rVV10", "before_relaxation": {"source": "a guess, made by putting other elements into another crystal's structure, with its cell estimated from like compounds, by learned potentials and a fit to DFT's volumes", "space_group": "I-4m2", "cell": {"a": 4.281, "c": 30.025}, "sites": [["Cd", "2a", 0, 0, 0], ["Cd", "4e", 0, 0, 0.1868], ["Cd", "4e", 0, 0, 0.4074], ["Po", "2c", 0, 0.5, 0.25], ["S", "4f", 0, 0.5, 0.0465], ["S", "4f", 0, 0.5, 0.6397]]}}, "notes_on_the_results": {"notes": ["The values with spin–orbit coupling rest on a further run, with no atom moved. All the others leave it out. In our tests on six compounds, our DFT code and VASP differed by 0.01 eV per atom on average in the coupling's effect on the formation energy. The states at the Fermi level that it has with the coupling are averaged over about 0.1 eV, and the mesh of k-points doesn't resolve so few.", "With a gap as narrow as this crystal's, r²SCAN+rVV10 can put the wrong valley lowest, as it does in Ge.", "Through their 4 S, Cd1 and Cd3 each share corners with 12 Cd (Cd–S–Cd 107 to 114°). Through its 2 S, Cd2 shares corners with 6 Cd (Cd–S–Cd 107 to 114°). That count leaves out Po.", "The formation energy is relative to hcp Cd, simple cubic Po and orthorhombic S₈.", "Another structure of this formula, one built by analogy with a form of Cd₅TeS₄, in space group P3m1, lies 12 meV per atom above the crystal.", "The relaxed crystal is itself among the listed phases, one built by analogy with a form of Cd₅TeS₄.", "No moments survive from a start with parallel spins.", "The band gap is indirect, from the zone-boundary point k = (0.5, 0, 0.5) to Γ. The least direct gap lies at Γ. Here k is in the reciprocal axes of the conventional cell.", "With spin–orbit coupling any gap is at most 0.01 eV."]}, "run_times": {"relaxation_and_ground_state": ["The learned potential PET-MAD, first guess at the structure, which DFT may not use (10 atoms): 17 s on 4 vCPUs (AMD EPYC).", "Our DFT code, r²SCAN+rVV10 single point, 6 runs (10 atoms): from 17 s (49 k-points, light settings) to 89 s (49 k-points, spin-polarised) on 4 vCPUs (Intel Xeon), summing to 4.8 min.", "Our DFT code, r²SCAN+rVV10 relaxation (10 atoms, 144 k-points, 7 steps): 73 s on 16 vCPUs (Intel Xeon).", "Our DFT code, r²SCAN+rVV10 single point with band energies (10 atoms, 100 k-points, bands at 62 k-points): 21 s on 16 vCPUs (Intel Xeon).", "Our DFT code, r²SCAN+rVV10 single point with band energies, 2 runs (10 atoms, 100 k-points): 48 s (bands at 3 k-points) and 57 s (bands at 16 k-points) on 4 vCPUs (Intel Xeon).", "Our DFT code, r²SCAN+rVV10+SOC single point with band energies (10 atoms, 49 k-points, bands at 8 k-points): 53 s on 16 vCPUs (Intel Xeon).", "Our DFT code, r²SCAN+rVV10+SOC single point with density of states (10 atoms, 81 k-points, 648-point k-mesh for the density of states): 3.6 min on 16 vCPUs (Intel Xeon).", "Together these used 2.1 vCPU-hours."]}}